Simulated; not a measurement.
{"material": "Pt₅Ga₃ on 6H-SiC(0001)", "family": "contacts to silicon carbide", "design": {"semiconductor": "6H-SiC", "face": "(0001)", "contact": "Pt5Ga3"}, "name": "Pt₅Ga₃ on 6H-SiC(0001)", "semiconductor": "6H-SiC", "semiconductor_face": "(0001)", "contact": "Pt5Ga3", "contact_structure": "relaxed from COD 1523253", "contact_space_group": "Cmmm", "spin": "none, so any magnetic order is left out", "terminating_element": null, "segregated_element": null, "method": "Periodic cells of alternating semiconductor and contact, each with two interfaces and its own orientation of the contact, which takes the strain. The learned potential PET-MAD chose each cell's endings and arrangement. Our DFT code then relaxed all but the semiconductor's middle in r²SCAN (PAW, 480 eV). A barrier joins r²SCAN's Fermi level to the bulk's HSE06 band edges through the electrostatic potential in that middle, with spin–orbit coupling in the valence edge. It is the named face's, and the interface energy is the mean of that face's and the opposite one's. The interface energy is against the bulk semiconductor and the strained contact, whose strain energy is the learned potential's, at the chemical potentials given, which are in the middle of any range that is left free, and against the pure element for any added atoms. That with no reservoir has each cell at the potentials that favour it least, of those that the two crystals allow. A relaxation has settled once its forces are under 0.12 eV/Å and the next step promises under 0.03 eV, or once they are under 0.35 eV/Å and two steps have gained under 0.03 eV.", "check_against_measurements": {"summary": "This method failed its comparison with measurements on such contacts. Against 8 published barriers of cleanly laid or reacted contacts on bare 6H-SiC, it was 0.39 eV off (root mean square), and 0.18 eV too high on average. Seven more, on oxygen-covered 3C-SiC, were 0.71 eV too low. Over all 15, the difference between two contacts was 0.51 eV off, which is worse than the 0.41 eV of predicting none, and had the right sign in only 12 of 23 pairs that differ by 0.2 eV or more. Most compounds, and interface energies, are unchecked. The calculated gaps are 0.11 to 0.14 eV under the measured ones in Hara's thesis (Kyoto University). So these values are this method's, and aren't known to be a real contact's.", "properties": {}}, "notes": ["on this polar face the barrier is rough, as the potential's slope in the semiconductor's middle is followed in a straight line to the face", "every interface is clean and at 0 K; the search lets the outer 3 to 4 Å of each crystal mix, which for a reactive metal can take up most or all of the contact, as that may be only 11 Å thick", "the search is short and can miss the lowest arrangement, and the barriers have no image lowering or band bending", "the k-mesh is shifted to leave out the zone's centre, so states at a band's very edge aren't sampled; a negative barrier means that the Fermi level lies in the band, and its size is rough", "VASP supplied the band edges' small steps from the k-mesh to the true extrema, and the spin–orbit shift", "the search could add or remove outer atoms, so the element that meets the contact needn't be the one that usually ends this face"], "electron_barrier_eV": 1.57, "hole_barrier_eV": 1.34, "hse06_band_gap_eV": 2.91, "interface_energy_J_per_m2": 0.79, "interface_energy_with_no_reservoir_J_per_m2": 1.46, "values_are": "means over the cells", "cells_without_a_result": 0, "barrier_standard_error_eV": 0.16, "barrier_standard_error_is": "from the 0.27 eV by which such a contact's cells usually scatter", "chemical_potentials_against_the_elements_eV": {"Si": -0.36, "C": -0.36, "Pt": -0.47, "Ga": -0.78}, "cells": [{"contact_face": "(110)", "contact_strains_percent": [3.7, -2.9], "area_angstrom2": 65.6, "formula": "C72Ga27Pt52Si82", "electron_barrier_eV": 1.54, "hole_barrier_eV": 1.37, "interface_energy_J_per_m2": 0.66, "rough_electron_barrier_at_the_opposite_face_eV": 0.78, "k_mesh": [6, 2, 1], "largest_force_eV_per_angstrom": 0.094, "relaxation_settled": true, "thickest_mixed_layer_angstrom": 0.3, "contact_atoms": 79, "contact_atoms_over_3.6_angstrom_from_the_semiconductors": 55, "structure_from_the_learned_potential": {"lattice_angstrom": [[0.0, 5.329, 0.0], [-12.307, 0.0, 0.0], [5.853, 0.793, 43.468]], "species": ["Ga", "Ga", "Ga", "Pt", "Pt", "Pt", "Pt", "Pt", "Pt", "Ga", "Ga", "Ga", "Pt", "Pt", "Pt", "Pt", "Pt", "Pt", "Pt", "Si", "Si", "Si", "Si", "Si", "Si", "Si", "Si", "C", "C", "C", "C", "C", "C", "C", "C", "Si", "Si", "Si", "Si", "Si", "Si", "Si", "Si", "C", "C", "C", "C", "C", "C", "C", "C", "Si", "Si", "Si", "Si", "Si", "Si", "Si", "Si", "C", "C", "C", "C", "C", "C", "C", "C", "Si", "Si", "Si", "Si", "Si", "Si", "Si", "Si", "C", "C", "C", "C", "C", "C", "C", "C", "Si", "Si", "Si", "Si", "Si", "Si", "Si", "Si", "C", "C", "C", "C", "C", "C", "C", "C", "Si", "Si", "Si", "Si", "Si", "Si", "Si", "Si", "C", "C", "C", "C", "C", "C", "C", "C", "Si", "Si", "Si", "Si", "Si", "Si", "Si", "Si", "C", "C", "C", "C", "C", "C", "C", "C", "Si", "Si", "Si", "Si", "Si", "Si", "Si", "Si", "C", "C", "C", "C", "C", "C", "C", "C", "Si", "Si", "Si", "Si", "Si", "Si", "Si", "Si", "C", "C", "C", "C", "C", "C", "C", "C", "Si", "Si", "Si", "Si", "Si", "Si", "Si", "Si", "Si", "Pt", "Pt", "Pt", "Pt", "Pt", "Pt", "Pt", "Si", "Ga", "Ga", "Ga", "Pt", "Pt", "Ga", "Pt", "Pt", "Pt", "Ga", "Ga", "Pt", "Pt", "Pt", "Ga", "Ga", "Ga", "Pt", "Pt", "Pt", "Pt", "Pt", "Pt", "Ga", "Ga", "Ga", "Pt", "Pt", "Pt", "Pt", "Pt", "Pt", "Ga", "Ga", "Ga", "Pt", "Pt", "Pt", "Ga", "Ga", "Ga", "Pt", "Pt", "Pt", "Pt", "Pt", "Pt", "Ga", "Ga", "Ga", "Pt", "Pt", "Pt"], "cartesian_positions_angstrom": [[-4.491, 2.016, -16.936], [-8.626, 2.013, -16.879], [-0.312, 2.032, -16.736], [-4.479, 4.79, -16.814], [-8.645, 4.807, -16.72], [-0.322, 4.807, -16.57], [-6.561, 3.082, -16.097], [-2.427, 2.997, -15.935], [-10.577, 3.056, -15.702], [-2.495, 0.353, -15.567], [-6.474, 0.33, -15.446], [-10.584, 0.254, -15.261], [-4.436, 4.357, -13.945], [-8.156, 4.333, -13.91], [-1.232, 4.348, -13.716], [-12.123, 1.771, -13.672], [-6.239, 2.127, -13.612], [-9.18, 1.668, -13.58], [-3.31, 1.657, -13.548], [-1.493, 0.892, -12.327], [-2.936, 3.551, -12.327], [-6.238, 3.968, -12.248], [-7.525, 0.721, -12.239], [-4.942, 0.729, -12.243], [-9.567, 3.578, -12.211], [-10.736, 0.588, -12.209], [-11.937, 3.631, -12.207], [-1.526, 0.889, -10.444], [-3.063, 3.573, -10.447], [-4.639, 0.88, -10.393], [-6.166, 3.567, -10.387], [-7.706, 0.879, -10.373], [-12.283, 3.554, -10.359], [-10.765, 0.87, -10.357], [-9.237, 3.552, -10.352], [-3.082, 1.776, -9.818], [-1.522, 4.446, -9.778], [-12.299, 1.772, -9.761], [-6.169, 1.786, -9.762], [-4.62, 4.441, -9.765], [-9.232, 1.77, -9.747], [-7.701, 4.44, -9.727], [-10.762, 4.436, -9.676], [-3.076, 1.779, -7.919], [-1.539, 4.446, -7.893], [-0.004, 1.771, -7.878], [-4.61, 4.437, -7.886], [-6.157, 1.78, -7.88], [-9.232, 1.771, -7.864], [-7.695, 4.438, -7.854], [-10.768, 4.438, -7.824], [-1.543, 2.665, -7.251], [-3.076, 0.004, -7.251], [-4.613, 2.662, -7.247], [-6.151, 0.0, -7.238], [-7.693, 2.661, -7.225], [-0.006, 0.001, -7.223], [-10.771, 2.655, -7.219], [-9.227, 0.0, -7.209], [-9.229, -0.001, -5.331], [-10.771, 2.659, -5.338], [-6.151, 5.329, -5.35], [-7.692, 2.663, -5.341], [-3.077, 5.333, -5.359], [-4.613, 2.664, -5.355], [-0.006, -0.0, -5.341], [-1.542, 2.666, -5.358], [-10.771, 4.439, -4.713], [-0.005, 1.776, -4.715], [-7.688, 4.44, -4.713], [-9.23, 1.776, -4.709], [-4.613, 4.442, -4.721], [-6.151, 1.776, -4.717], [-1.543, 4.441, -4.718], [-3.077, 1.777, -4.72], [-10.768, 4.441, -2.831], [0.0, 1.776, -2.831], [-7.692, 4.441, -2.831], [-9.23, 1.776, -2.831], [-4.615, 4.441, -2.831], [-6.153, 1.776, -2.831], [-1.538, 4.441, -2.831], [-3.077, 1.776, -2.831], [0.0, 3.553, -2.204], [-1.538, 0.888, -2.204], [-9.23, 3.553, -2.204], [-10.768, 0.888, -2.204], [-6.153, 3.553, -2.204], [-7.692, 0.888, -2.204], [-3.077, 3.553, -2.204], [-4.615, 0.888, -2.204], [0.0, 3.553, -0.317], [-1.538, 0.888, -0.317], [-9.23, 3.553, -0.317], [-10.768, 0.888, -0.317], [-6.153, 3.553, -0.317], [-7.692, 0.888, -0.317], [-3.077, 3.553, -0.317], [-4.615, 0.888, -0.317], [-9.23, 0.0, 0.314], [-10.768, 2.664, 0.314], [-6.153, 5.329, 0.314], [-7.692, 2.664, 0.314], [-3.077, 5.329, 0.314], [-4.615, 2.664, 0.314], [0.0, 0.0, 0.314], [-1.538, 2.664, 0.314], [-9.23, 0.0, 2.206], [-10.768, 2.664, 2.206], [-6.153, 5.329, 2.206], [-7.692, 2.664, 2.206], [-3.077, 5.329, 2.206], [-4.615, 2.664, 2.206], [0.0, 0.0, 2.206], [-1.538, 2.664, 2.206], [0.0, 3.553, 2.831], [-1.538, 0.888, 2.831], [-9.23, 3.553, 2.831], [-10.768, 0.888, 2.831], [-6.153, 3.553, 2.831], [-7.692, 0.888, 2.831], [-3.077, 3.553, 2.831], [-4.615, 0.888, 2.831], [-0.001, 3.553, 4.721], [-1.54, 0.888, 4.72], [-9.227, 3.556, 4.717], [-10.768, 0.89, 4.716], [-6.151, 3.552, 4.719], [-7.69, 0.892, 4.716], [-3.078, 3.551, 4.722], [-4.615, 0.885, 4.722], [-10.767, 4.443, 5.343], [-0.002, 1.774, 5.345], [-7.687, 4.446, 5.344], [-9.229, 1.779, 5.342], [-4.615, 4.437, 5.355], [-6.151, 1.777, 5.35], [-1.541, 4.44, 5.35], [-3.079, 1.775, 5.354], [-12.309, 1.77, 7.232], [-9.23, 1.784, 7.226], [-10.764, 4.447, 7.229], [-7.684, 4.455, 7.229], [-1.543, 4.438, 7.241], [-3.08, 1.776, 7.245], [-6.153, 1.78, 7.239], [-4.616, 4.434, 7.248], [-10.773, 2.669, 7.849], [-7.692, 2.681, 7.852], [-12.305, 5.32, 7.862], [-9.222, 5.337, 7.858], [-1.537, 2.659, 7.872], [-3.084, 5.331, 7.874], [-6.147, 5.337, 7.878], [-4.618, 2.656, 7.891], [-10.782, 2.673, 9.734], [-7.706, 2.697, 9.731], [-1.527, 2.649, 9.764], [-12.301, 5.3, 9.763], [-3.096, 5.329, 9.772], [-9.211, 0.019, 9.761], [-6.139, 0.015, 9.779], [-4.626, 2.635, 9.804], [-9.229, 1.803, 10.352], [-1.56, 4.436, 10.385], [-12.292, 1.743, 10.394], [-10.734, 4.44, 10.397], [-4.62, 4.414, 10.414], [-7.672, 4.462, 10.432], [-6.213, 1.79, 10.451], [-3.052, 1.774, 10.47], [-9.76, 2.05, 12.654], [-2.076, 4.558, 12.702], [-6.882, 1.884, 12.708], [-4.751, 3.717, 12.73], [-12.068, 1.269, 12.723], [-10.219, 4.462, 12.748], [-2.663, 1.881, 12.781], [-7.354, 4.556, 12.769], [-0.026, 3.546, 12.986], [-4.802, 0.761, 13.384], [-8.698, 0.202, 14.62], [-1.062, 0.229, 14.823], [-8.834, 2.746, 14.79], [-0.993, 2.782, 15.071], [-3.379, 3.593, 15.006], [-3.343, 0.98, 15.48], [-6.43, 0.904, 15.467], [-10.994, 0.883, 15.472], [-6.367, 3.493, 15.03], [-10.985, 3.601, 15.84], [-8.934, 4.598, 16.996], [-0.592, 4.666, 17.132], [-4.854, 4.419, 16.849], [-8.724, 2.006, 17.268], [-0.785, 2.012, 17.474], [-4.844, 1.994, 17.299], [-10.861, 1.024, 18.249], [-2.849, 0.762, 18.276], [-6.804, 0.745, 18.319], [-10.904, 3.646, 18.802], [-2.747, 3.442, 18.567], [-6.859, 3.418, 18.561], [-8.807, 4.87, 19.627], [-0.756, 4.884, 19.662], [-4.802, 4.819, 19.554], [-8.88, 2.098, 20.084], [-0.669, 2.125, 20.097], [-4.796, 2.097, 20.053], [-10.933, 0.409, 21.045], [-2.739, 0.49, 21.131], [-6.83, 0.5, 21.19], [-10.92, 3.076, 21.283], [-2.758, 3.158, 21.16], [-6.827, 3.176, 21.165], [-8.869, 4.202, 22.312], [-0.696, 4.203, 22.275], [-4.784, 4.225, 22.28], [-8.832, 1.5, 22.722], [-0.714, 1.497, 22.729], [-4.799, 1.518, 22.738], [-10.901, 0.36, 23.843], [-2.807, 0.284, 23.941], [-6.799, 0.217, 24.041], [-10.955, 3.016, 23.882], [-2.75, 2.951, 23.826], [-6.808, 2.896, 23.794], [-8.896, 4.442, 25.0], [-0.688, 4.446, 24.892], [-4.775, 4.413, 25.098], [-8.826, 1.787, 25.369], [-0.718, 1.717, 25.36], [-4.816, 1.804, 25.431]]}, "structure_relaxed_in_r2scan": {"lattice_angstrom": [[0.0, 5.329, 0.0], [-12.307, 0.0, 0.0], [5.882, 0.823, 43.479]], "species": ["Ga", "Ga", "Ga", "Pt", "Pt", "Pt", "Pt", "Pt", "Pt", "Ga", "Ga", "Ga", "Pt", "Pt", "Pt", "Pt", "Pt", "Pt", "Pt", "Si", "Si", "Si", "Si", "Si", "Si", "Si", "Si", "C", "C", "C", "C", "C", "C", "C", "C", "Si", "Si", "Si", "Si", "Si", "Si", "Si", "Si", "C", "C", "C", "C", "C", "C", "C", "C", "Si", "Si", "Si", "Si", "Si", "Si", "Si", "Si", "C", "C", "C", "C", "C", "C", "C", "C", "Si", "Si", "Si", "Si", "Si", "Si", "Si", "Si", "C", "C", "C", "C", "C", "C", "C", "C", "Si", "Si", "Si", "Si", "Si", "Si", "Si", "Si", "C", "C", "C", "C", "C", "C", "C", "C", "Si", "Si", "Si", "Si", "Si", "Si", "Si", "Si", "C", "C", "C", "C", "C", "C", "C", "C", "Si", "Si", "Si", "Si", "Si", "Si", "Si", "Si", "C", "C", "C", "C", "C", "C", "C", "C", "Si", "Si", "Si", "Si", "Si", "Si", "Si", "Si", "C", "C", "C", "C", "C", "C", "C", "C", "Si", "Si", "Si", "Si", "Si", "Si", "Si", "Si", "C", "C", "C", "C", "C", "C", "C", "C", "Si", "Si", "Si", "Si", "Si", "Si", "Si", "Si", "Si", "Pt", "Pt", "Pt", "Pt", "Pt", "Pt", "Pt", "Si", "Ga", "Ga", "Ga", "Pt", "Pt", "Ga", "Pt", "Pt", "Pt", "Ga", "Ga", "Pt", "Pt", "Pt", "Ga", "Ga", "Ga", "Pt", "Pt", "Pt", "Pt", "Pt", "Pt", "Ga", "Ga", "Ga", "Pt", "Pt", "Pt", "Pt", "Pt", "Pt", "Ga", "Ga", "Ga", "Pt", "Pt", "Pt", "Ga", "Ga", "Ga", "Pt", "Pt", "Pt", "Pt", "Pt", "Pt", "Ga", "Ga", "Ga", "Pt", "Pt", "Pt"], "cartesian_positions_angstrom": [[-4.498, 2.005, -16.955], [-8.651, 2.0, -16.866], [-0.329, 2.026, -16.648], [-4.486, 4.791, -16.802], [-8.672, 4.801, -16.705], [-0.328, 4.801, -16.604], [-6.57, 3.062, -16.146], [-2.458, 3.013, -15.927], [-10.584, 3.049, -15.676], [-2.495, 0.334, -15.556], [-6.489, 0.291, -15.448], [-10.615, 0.296, -15.306], [-4.456, 4.406, -13.92], [-8.173, 4.345, -13.883], [-1.2, 4.369, -13.71], [-12.121, 1.759, -13.655], [-6.262, 2.148, -13.636], [-9.152, 1.632, -13.572], [-3.282, 1.657, -13.53], [-1.505, 0.895, -12.317], [-2.937, 3.575, -12.344], [-6.233, 3.972, -12.26], [-7.477, 0.719, -12.233], [-4.942, 0.766, -12.257], [-9.573, 3.525, -12.208], [-10.73, 0.619, -12.21], [-11.948, 3.59, -12.191], [-1.52, 0.888, -10.428], [-3.062, 3.578, -10.45], [-4.641, 0.887, -10.396], [-6.158, 3.573, -10.392], [-7.701, 0.883, -10.367], [-12.281, 3.551, -10.342], [-10.762, 0.86, -10.348], [-9.235, 3.553, -10.348], [-3.08, 1.781, -9.829], [-1.524, 4.445, -9.781], [-12.298, 1.768, -9.757], [-6.165, 1.789, -9.765], [-4.615, 4.448, -9.769], [-9.227, 1.769, -9.752], [-7.693, 4.444, -9.736], [-10.759, 4.428, -9.676], [-3.076, 1.782, -7.918], [-1.538, 4.445, -7.889], [-0.001, 1.77, -7.869], [-4.608, 4.44, -7.883], [-6.155, 1.783, -7.875], [-9.228, 1.771, -7.86], [-7.691, 4.44, -7.856], [-10.765, 4.437, -7.821], [-1.544, 2.666, -7.254], [-3.074, 0.008, -7.257], [-4.61, 2.665, -7.252], [-6.148, 0.003, -7.242], [-7.69, 2.664, -7.229], [-0.006, -0.002, -7.226], [-10.768, 2.653, -7.223], [-9.224, -0.0, -7.214], [-9.226, -0.001, -5.331], [-10.769, 2.658, -5.338], [-6.149, 5.329, -5.349], [-7.69, 2.663, -5.34], [-3.077, 5.333, -5.359], [-4.613, 2.666, -5.355], [-0.004, -0.002, -5.34], [-1.542, 2.666, -5.356], [-10.77, 4.438, -4.714], [-0.005, 1.776, -4.715], [-7.686, 4.44, -4.714], [-9.228, 1.775, -4.71], [-4.612, 4.441, -4.722], [-6.149, 1.776, -4.719], [-1.544, 4.441, -4.719], [-3.078, 1.777, -4.722], [-10.768, 4.441, -2.831], [0.0, 1.776, -2.831], [-7.692, 4.441, -2.831], [-9.23, 1.776, -2.831], [-4.615, 4.441, -2.831], [-6.153, 1.776, -2.831], [-1.538, 4.441, -2.831], [-3.077, 1.776, -2.831], [0.0, 3.553, -2.204], [-1.538, 0.888, -2.204], [-9.23, 3.553, -2.204], [-10.768, 0.888, -2.204], [-6.153, 3.553, -2.204], [-7.692, 0.888, -2.204], [-3.077, 3.553, -2.204], [-4.615, 0.888, -2.204], [0.0, 3.553, -0.317], [-1.538, 0.888, -0.317], [-9.23, 3.553, -0.317], [-10.768, 0.888, -0.317], [-6.153, 3.553, -0.317], [-7.692, 0.888, -0.317], [-3.077, 3.553, -0.317], [-4.615, 0.888, -0.317], [-9.23, 0.0, 0.314], [-10.768, 2.664, 0.314], [-6.153, 5.329, 0.314], [-7.692, 2.664, 0.314], [-3.077, 5.329, 0.314], [-4.615, 2.664, 0.314], [0.0, 0.0, 0.314], [-1.538, 2.664, 0.314], [-9.23, 0.0, 2.206], [-10.768, 2.664, 2.206], [-6.153, 5.329, 2.206], [-7.692, 2.664, 2.206], [-3.077, 5.329, 2.206], [-4.615, 2.664, 2.206], [0.0, 0.0, 2.206], [-1.538, 2.664, 2.206], [0.0, 3.553, 2.831], [-1.538, 0.888, 2.831], [-9.23, 3.553, 2.831], [-10.768, 0.888, 2.831], [-6.153, 3.553, 2.831], [-7.692, 0.888, 2.831], [-3.077, 3.553, 2.831], [-4.615, 0.888, 2.831], [-0.001, 3.552, 4.718], [-1.544, 0.887, 4.716], [-9.228, 3.555, 4.713], [-10.769, 0.889, 4.711], [-6.154, 3.554, 4.717], [-7.69, 0.891, 4.714], [-3.079, 3.551, 4.718], [-4.618, 0.887, 4.721], [-10.767, 4.443, 5.341], [-0.004, 1.772, 5.344], [-7.691, 4.446, 5.347], [-9.23, 1.778, 5.34], [-4.617, 4.438, 5.355], [-6.154, 1.779, 5.353], [-1.543, 4.44, 5.351], [-3.081, 1.776, 5.354], [-12.313, 1.766, 7.224], [-9.234, 1.782, 7.22], [-10.766, 4.443, 7.221], [-7.69, 4.451, 7.23], [-1.547, 4.435, 7.237], [-3.084, 1.776, 7.242], [-6.159, 1.782, 7.24], [-4.62, 4.434, 7.244], [-10.78, 2.665, 7.847], [-7.699, 2.678, 7.863], [-12.309, 5.316, 7.861], [-9.228, 5.337, 7.858], [-1.539, 2.654, 7.876], [-3.089, 5.331, 7.876], [-6.151, 5.338, 7.881], [-4.622, 2.656, 7.899], [-10.788, 2.666, 9.72], [-7.712, 2.695, 9.748], [-1.523, 2.648, 9.767], [-12.303, 5.293, 9.755], [-3.099, 5.336, 9.771], [-9.218, 0.022, 9.754], [-6.147, 0.018, 9.777], [-4.626, 2.638, 9.813], [-9.244, 1.804, 10.344], [-1.561, 4.434, 10.369], [-12.29, 1.735, 10.397], [-10.738, 4.431, 10.383], [-4.628, 4.426, 10.409], [-7.685, 4.464, 10.427], [-6.21, 1.789, 10.471], [-3.054, 1.778, 10.486], [-9.757, 2.042, 12.622], [-2.055, 4.556, 12.672], [-6.802, 1.846, 12.763], [-4.721, 3.72, 12.698], [-12.041, 1.262, 12.717], [-10.218, 4.436, 12.723], [-2.653, 1.877, 12.81], [-7.344, 4.531, 12.748], [-0.018, 3.529, 12.951], [-4.754, 0.721, 13.405], [-8.732, 0.22, 14.534], [-1.018, 0.232, 14.789], [-8.831, 2.746, 14.748], [-0.966, 2.777, 15.049], [-3.355, 3.518, 15.019], [-3.305, 0.924, 15.519], [-6.501, 0.874, 15.54], [-10.978, 0.905, 15.563], [-6.367, 3.444, 15.015], [-10.982, 3.629, 15.796], [-8.905, 4.604, 16.94], [-0.624, 4.662, 17.134], [-4.867, 4.379, 16.811], [-8.75, 2.012, 17.239], [-0.756, 2.017, 17.466], [-4.841, 1.958, 17.313], [-10.849, 0.965, 18.314], [-2.826, 0.771, 18.33], [-6.835, 0.766, 18.372], [-10.891, 3.596, 18.72], [-2.752, 3.443, 18.564], [-6.878, 3.433, 18.564], [-8.853, 4.883, 19.613], [-0.708, 4.903, 19.663], [-4.804, 4.822, 19.52], [-8.892, 2.108, 20.088], [-0.658, 2.147, 20.069], [-4.794, 2.101, 20.058], [-10.956, 0.471, 21.122], [-2.706, 0.542, 21.175], [-6.839, 0.541, 21.22], [-10.923, 3.132, 21.234], [-2.743, 3.19, 21.126], [-6.834, 3.209, 21.132], [-8.884, 4.218, 22.284], [-0.692, 4.19, 22.26], [-4.771, 4.244, 22.231], [-8.847, 1.5, 22.739], [-0.699, 1.487, 22.75], [-4.792, 1.514, 22.738], [-10.878, 0.323, 23.909], [-2.835, 0.251, 23.991], [-6.792, 0.199, 24.055], [-10.943, 2.981, 23.861], [-2.738, 2.92, 23.774], [-6.811, 2.882, 23.704], [-8.867, 4.446, 24.996], [-0.692, 4.441, 24.86], [-4.793, 4.447, 25.131], [-8.784, 1.851, 25.406], [-0.717, 1.732, 25.384], [-4.824, 1.903, 25.424]]}}, {"contact_face": "(010)", "contact_strains_percent": [2.9, -5.9], "area_angstrom2": 57.4, "formula": "C63Ga19Pt35Si71", "electron_barrier_eV": 1.58, "hole_barrier_eV": 1.33, "interface_energy_J_per_m2": 0.84, "rough_electron_barrier_at_the_opposite_face_eV": 0.71, "k_mesh": [4, 4, 1], "largest_force_eV_per_angstrom": 0.056, "relaxation_settled": true, "thickest_mixed_layer_angstrom": 0.7, "contact_atoms": 54, "contact_atoms_over_3.6_angstrom_from_the_semiconductors": 36, "structure_from_the_learned_potential": {"lattice_angstrom": [[-1.538, 7.993, 0.0], [-6.153, -5.329, 0.0], [-0.298, 2.126, 39.454]], "species": ["Ga", "Ga", "Ga", "Ga", "Ga", "Pt", "Pt", "Pt", "Pt", "Pt", "Pt", "Pt", "Pt", "Pt", "Si", "Si", "Si", "Si", "Si", "Si", "Si", "C", "C", "C", "C", "C", "C", "C", "Si", "Si", "Si", "Si", "Si", "Si", "Si", "C", "C", "C", "C", "C", "C", "C", "Si", "Si", "Si", "Si", "Si", "Si", "Si", "C", "C", "C", "C", "C", "C", "C", "Si", "Si", "Si", "Si", "Si", "Si", "Si", "C", "C", "C", "C", "C", "C", "C", "Si", "Si", "Si", "Si", "Si", "Si", "Si", "C", "C", "C", "C", "C", "C", "C", "Si", "Si", "Si", "Si", "Si", "Si", "Si", "C", "C", "C", "C", "C", "C", "C", "Si", "Si", "Si", "Si", "Si", "Si", "Si", "C", "C", "C", "C", "C", "C", "C", "Si", "Si", "Si", "Si", "Si", "Si", "Si", "C", "C", "C", "C", "C", "C", "C", "Si", "Si", "Si", "Si", "Si", "Si", "Si", "C", "C", "C", "C", "C", "C", "C", "Si", "Si", "Si", "Si", "Si", "Si", "Si", "Pt", "Pt", "Pt", "Pt", "Pt", "Pt", "Ga", "Ga", "Si", "Ga", "Ga", "Pt", "Pt", "Pt", "Pt", "Ga", "Ga", "Ga", "Ga", "Pt", "Pt", "Pt", "Pt", "Pt", "Pt", "Ga", "Ga", "Pt", "Pt", "Pt", "Pt", "Ga", "Ga", "Ga", "Ga", "Pt", "Pt", "Pt", "Pt", "Pt", "Pt"], "cartesian_positions_angstrom": [[-5.572, -2.328, -16.322], [-6.36, 2.219, -15.987], [-2.966, 2.505, -15.839], [-5.092, -0.014, -15.236], [-2.114, -1.324, -15.816], [-1.497, 4.66, -15.911], [-1.016, 0.958, -15.941], [-4.685, 4.35, -15.848], [-4.697, 2.233, -13.875], [-4.896, -2.486, -13.863], [-3.091, -0.186, -13.626], [-2.861, 5.433, -13.7], [-7.503, 2.7, -13.574], [-1.604, 2.865, -13.621], [-1.525, 0.942, -12.306], [-4.818, 0.616, -12.197], [-5.887, 3.708, -12.268], [-3.115, -2.077, -12.251], [-3.364, 3.602, -12.277], [-6.194, -1.422, -12.224], [-1.241, 6.144, -12.222], [-1.539, 0.894, -10.431], [-4.611, 0.878, -10.361], [-3.087, -1.794, -10.386], [-6.136, 3.555, -10.388], [-3.096, 3.551, -10.395], [-6.161, -1.769, -10.378], [-1.527, 6.221, -10.374], [-1.542, -0.888, -9.792], [-3.075, 1.777, -9.772], [-6.148, -3.553, -9.786], [-6.147, 1.783, -9.742], [-1.553, 4.439, -9.754], [-4.617, -0.901, -9.733], [-4.617, 4.435, -9.715], [-1.542, -0.886, -7.897], [-6.155, -3.554, -7.893], [-3.075, 1.774, -7.884], [-6.152, 1.779, -7.866], [-1.546, 4.44, -7.874], [-4.616, -0.894, -7.861], [-4.615, 4.439, -7.849], [-7.696, 2.666, -7.242], [-3.076, -0.001, -7.237], [-1.539, 2.662, -7.24], [-4.612, 2.66, -7.226], [-6.157, -0.001, -7.232], [-4.62, -2.67, -7.226], [-3.078, 5.334, -7.231], [-4.619, -2.667, -5.341], [-6.156, -0.0, -5.345], [-3.077, -0.001, -5.348], [-4.614, 2.661, -5.341], [-0.003, 0.0, -5.351], [-1.539, 2.663, -5.35], [-3.077, 5.332, -5.344], [-6.156, -3.554, -4.715], [-1.539, 4.44, -4.716], [-4.616, -0.888, -4.716], [-6.156, 1.776, -4.717], [-1.539, -0.887, -4.715], [-3.075, 1.774, -4.715], [-4.615, 4.44, -4.716], [-6.153, -3.553, -2.831], [-1.538, 4.441, -2.831], [-4.615, -0.888, -2.831], [-6.153, 1.776, -2.831], [-1.538, -0.888, -2.831], [-3.077, 1.776, -2.831], [-4.615, 4.441, -2.831], [-1.538, 0.888, -2.204], [-3.077, 3.553, -2.204], [-6.153, -1.776, -2.204], [-1.538, 6.217, -2.204], [-3.077, -1.776, -2.204], [-4.615, 0.888, -2.204], [-6.153, 3.553, -2.204], [-1.538, 0.888, -0.317], [-3.077, 3.553, -0.317], [-6.153, -1.776, -0.317], [-1.538, 6.217, -0.317], [-3.077, -1.776, -0.317], [-4.615, 0.888, -0.317], [-6.153, 3.553, -0.317], [-4.615, -2.664, 0.314], [-6.153, 0.0, 0.314], [-3.077, 0.0, 0.314], [-4.615, 2.664, 0.314], [0.0, 0.0, 0.314], [-1.538, 2.664, 0.314], [-3.077, 5.329, 0.314], [-4.615, -2.664, 2.206], [-6.153, 0.0, 2.206], [-3.077, 0.0, 2.206], [-4.615, 2.664, 2.206], [0.0, 0.0, 2.206], [-1.538, 2.664, 2.206], [-3.077, 5.329, 2.206], [-1.538, 0.888, 2.831], [-3.077, 3.553, 2.831], [-6.153, -1.776, 2.831], [-1.538, 6.217, 2.831], [-3.077, -1.776, 2.831], [-4.615, 0.888, 2.831], [-6.153, 3.553, 2.831], [-1.538, 0.886, 4.72], [-3.077, 3.556, 4.716], [-6.16, -1.778, 4.719], [-1.535, 6.218, 4.721], [-3.074, -1.776, 4.72], [-4.615, 0.891, 4.717], [-6.152, 3.557, 4.724], [-6.158, -3.554, 5.353], [-1.545, 4.442, 5.354], [-4.62, -0.89, 5.334], [-6.152, 1.781, 5.353], [-1.532, -0.892, 5.352], [-3.075, 1.781, 5.341], [-4.61, 4.443, 5.354], [-4.624, -0.894, 7.206], [-3.072, 1.782, 7.222], [-6.149, 1.783, 7.244], [-6.16, -3.553, 7.245], [-4.607, 4.442, 7.246], [-1.551, 4.446, 7.247], [-1.53, -0.892, 7.247], [-3.088, -0.002, 7.808], [-6.157, -0.004, 7.854], [-4.614, -2.667, 7.856], [-4.601, 2.665, 7.874], [-1.542, 2.673, 7.883], [-7.684, 2.669, 7.89], [-3.082, 5.333, 7.912], [-3.105, -0.007, 9.668], [-6.158, -0.01, 9.725], [-4.608, -2.674, 9.728], [-4.578, 2.654, 9.773], [-1.539, 2.687, 9.79], [-7.668, 2.671, 9.814], [-3.093, 5.352, 9.853], [-1.577, -0.814, 10.376], [-3.042, 1.718, 10.383], [-4.632, -0.9, 10.376], [-6.135, -3.515, 10.429], [-6.103, 1.738, 10.409], [-4.651, 4.422, 10.463], [-1.517, 4.478, 10.49], [-2.232, 0.42, 12.483], [-5.616, 1.53, 12.698], [-4.462, -1.14, 12.684], [-6.272, -3.16, 12.77], [-5.021, 4.196, 12.799], [-1.274, 4.692, 12.835], [-2.93, 2.794, 13.103], [-3.388, 5.982, 13.09], [-7.618, 2.546, 13.17], [-5.464, -0.116, 14.786], [-4.896, -3.684, 14.987], [-4.512, 2.456, 15.198], [-1.483, 6.583, 15.169], [-3.304, -1.674, 15.205], [-0.906, 3.215, 15.251], [-2.398, 0.809, 15.26], [-3.028, 4.566, 15.706], [-6.155, 1.961, 17.231], [-5.398, -2.072, 17.305], [-0.998, 4.986, 17.61], [-0.357, 0.946, 16.83], [-4.263, 0.234, 17.107], [-5.077, 4.257, 17.429], [-1.756, -1.367, 17.407], [-2.676, 2.59, 17.362], [-3.065, 4.602, 19.053], [-2.248, 0.601, 18.998], [-1.509, 7.184, 19.447], [-0.867, 2.716, 19.407], [-3.708, -1.584, 19.292], [-4.546, 2.2, 19.362], [-5.714, -0.02, 19.743], [-4.884, -3.981, 19.759], [-1.811, -1.291, 21.39], [-2.681, 2.618, 21.373], [-4.406, 4.438, 21.294], [-3.687, 0.373, 21.391], [-1.55, 4.911, 21.226], [-0.671, 0.927, 21.648], [-5.295, -2.027, 21.517], [-5.94, 2.085, 21.79]]}, "structure_relaxed_in_r2scan": {"lattice_angstrom": [[-1.538, 7.993, 0.0], [-6.153, -5.329, 0.0], [-0.338, 2.162, 39.457]], "species": ["Ga", "Ga", "Ga", "Ga", "Ga", "Pt", "Pt", "Pt", "Pt", "Pt", "Pt", "Pt", "Pt", "Pt", "Si", "Si", "Si", "Si", "Si", "Si", "Si", "C", "C", "C", "C", "C", "C", "C", "Si", "Si", "Si", "Si", "Si", "Si", "Si", "C", "C", "C", "C", "C", "C", "C", "Si", "Si", "Si", "Si", "Si", "Si", "Si", "C", "C", "C", "C", "C", "C", "C", "Si", "Si", "Si", "Si", "Si", "Si", "Si", "C", "C", "C", "C", "C", "C", "C", "Si", "Si", "Si", "Si", "Si", "Si", "Si", "C", "C", "C", "C", "C", "C", "C", "Si", "Si", "Si", "Si", "Si", "Si", "Si", "C", "C", "C", "C", "C", "C", "C", "Si", "Si", "Si", "Si", "Si", "Si", "Si", "C", "C", "C", "C", "C", "C", "C", "Si", "Si", "Si", "Si", "Si", "Si", "Si", "C", "C", "C", "C", "C", "C", "C", "Si", "Si", "Si", "Si", "Si", "Si", "Si", "C", "C", "C", "C", "C", "C", "C", "Si", "Si", "Si", "Si", "Si", "Si", "Si", "Pt", "Pt", "Pt", "Pt", "Pt", "Pt", "Ga", "Ga", "Si", "Ga", "Ga", "Pt", "Pt", "Pt", "Pt", "Ga", "Ga", "Ga", "Ga", "Pt", "Pt", "Pt", "Pt", "Pt", "Pt", "Ga", "Ga", "Pt", "Pt", "Pt", "Pt", "Ga", "Ga", "Ga", "Ga", "Pt", "Pt", "Pt", "Pt", "Pt", "Pt"], "cartesian_positions_angstrom": [[-5.502, -2.328, -16.348], [-6.376, 2.185, -15.997], [-2.934, 2.5, -15.854], [-5.104, -0.024, -15.229], [-2.003, -1.33, -15.857], [-1.53, 4.682, -15.919], [-0.969, 0.982, -15.954], [-4.64, 4.358, -15.804], [-4.649, 2.212, -13.893], [-4.887, -2.492, -13.87], [-3.062, -0.182, -13.654], [-2.911, 5.476, -13.692], [-7.445, 2.7, -13.566], [-1.629, 2.898, -13.587], [-1.497, 0.945, -12.335], [-4.8, 0.576, -12.212], [-5.861, 3.694, -12.257], [-3.156, -2.043, -12.238], [-3.378, 3.638, -12.258], [-6.173, -1.445, -12.22], [-1.276, 6.161, -12.226], [-1.542, 0.892, -10.444], [-4.625, 0.874, -10.368], [-3.098, -1.791, -10.372], [-6.135, 3.556, -10.378], [-3.106, 3.561, -10.383], [-6.168, -1.767, -10.369], [-1.531, 6.217, -10.372], [-1.548, -0.884, -9.796], [-3.08, 1.776, -9.788], [-6.156, -3.556, -9.791], [-6.152, 1.784, -9.741], [-1.559, 4.437, -9.747], [-4.623, -0.898, -9.725], [-4.623, 4.439, -9.703], [-1.542, -0.886, -7.895], [-6.156, -3.554, -7.892], [-3.077, 1.773, -7.891], [-6.152, 1.778, -7.864], [-1.548, 4.441, -7.867], [-4.619, -0.894, -7.854], [-4.617, 4.441, -7.84], [-7.696, 2.666, -7.244], [-3.076, -0.0, -7.241], [-1.541, 2.66, -7.244], [-4.611, 2.66, -7.229], [-6.159, -0.001, -7.231], [-4.623, -2.67, -7.226], [-3.079, 5.336, -7.23], [-4.62, -2.667, -5.34], [-6.156, -0.0, -5.344], [-3.076, -0.0, -5.349], [-4.613, 2.661, -5.342], [-0.003, 0.0, -5.351], [-1.54, 2.663, -5.35], [-3.077, 5.333, -5.343], [-6.157, -3.554, -4.714], [-1.54, 4.44, -4.716], [-4.616, -0.889, -4.716], [-6.155, 1.776, -4.716], [-1.539, -0.886, -4.714], [-3.076, 1.774, -4.715], [-4.616, 4.44, -4.715], [-6.153, -3.553, -2.831], [-1.538, 4.441, -2.831], [-4.615, -0.888, -2.831], [-6.153, 1.776, -2.831], [-1.538, -0.888, -2.831], [-3.077, 1.776, -2.831], [-4.615, 4.441, -2.831], [-1.538, 0.888, -2.204], [-3.077, 3.553, -2.204], [-6.153, -1.776, -2.204], [-1.538, 6.217, -2.204], [-3.077, -1.776, -2.204], [-4.615, 0.888, -2.204], [-6.153, 3.553, -2.204], [-1.538, 0.888, -0.317], [-3.077, 3.553, -0.317], [-6.153, -1.776, -0.317], [-1.538, 6.217, -0.317], [-3.077, -1.776, -0.317], [-4.615, 0.888, -0.317], [-6.153, 3.553, -0.317], [-4.615, -2.664, 0.314], [-6.153, 0.0, 0.314], [-3.077, 0.0, 0.314], [-4.615, 2.664, 0.314], [0.0, 0.0, 0.314], [-1.538, 2.664, 0.314], [-3.077, 5.329, 0.314], [-4.615, -2.664, 2.206], [-6.153, 0.0, 2.206], [-3.077, 0.0, 2.206], [-4.615, 2.664, 2.206], [0.0, 0.0, 2.206], [-1.538, 2.664, 2.206], [-3.077, 5.329, 2.206], [-1.538, 0.888, 2.831], [-3.077, 3.553, 2.831], [-6.153, -1.776, 2.831], [-1.538, 6.217, 2.831], [-3.077, -1.776, 2.831], [-4.615, 0.888, 2.831], [-6.153, 3.553, 2.831], [-1.539, 0.886, 4.714], [-3.078, 3.557, 4.71], [-6.162, -1.777, 4.715], [-1.536, 6.218, 4.716], [-3.075, -1.775, 4.715], [-4.616, 0.891, 4.712], [-6.154, 3.556, 4.719], [-6.159, -3.553, 5.35], [-1.546, 4.443, 5.352], [-4.621, -0.89, 5.333], [-6.153, 1.78, 5.349], [-1.533, -0.891, 5.348], [-3.075, 1.782, 5.336], [-4.612, 4.444, 5.351], [-4.626, -0.892, 7.202], [-3.073, 1.787, 7.212], [-6.152, 1.78, 7.235], [-6.163, -3.552, 7.238], [-4.61, 4.445, 7.239], [-1.552, 4.448, 7.242], [-1.531, -0.888, 7.239], [-3.089, 0.005, 7.805], [-6.159, -0.004, 7.858], [-4.618, -2.666, 7.852], [-4.606, 2.665, 7.863], [-1.544, 2.675, 7.879], [-7.683, 2.669, 7.885], [-3.083, 5.336, 7.907], [-3.112, 0.004, 9.662], [-6.16, -0.013, 9.732], [-4.616, -2.667, 9.725], [-4.593, 2.661, 9.758], [-1.546, 2.686, 9.785], [-7.669, 2.677, 9.804], [-3.092, 5.357, 9.849], [-1.579, -0.81, 10.349], [-3.056, 1.737, 10.371], [-4.626, -0.894, 10.378], [-6.14, -3.512, 10.425], [-6.113, 1.74, 10.408], [-4.654, 4.432, 10.44], [-1.522, 4.469, 10.487], [-2.108, 0.36, 12.454], [-5.662, 1.46, 12.692], [-4.396, -1.112, 12.68], [-6.195, -3.154, 12.786], [-4.97, 4.162, 12.762], [-1.33, 4.608, 12.853], [-2.992, 2.653, 13.034], [-3.426, 5.988, 13.176], [-7.599, 2.526, 13.156], [-5.465, -0.133, 14.784], [-4.888, -3.746, 15.01], [-4.495, 2.456, 15.22], [-1.455, 6.656, 15.2], [-3.357, -1.647, 15.288], [-0.866, 3.148, 15.31], [-2.366, 0.803, 15.375], [-2.99, 4.575, 15.667], [-6.116, 1.955, 17.259], [-5.356, -2.042, 17.283], [-0.986, 4.982, 17.562], [-0.306, 0.939, 16.996], [-4.257, 0.271, 17.194], [-5.066, 4.268, 17.404], [-1.756, -1.396, 17.43], [-2.664, 2.61, 17.384], [-3.042, 4.602, 19.053], [-2.246, 0.612, 19.014], [-1.491, 7.162, 19.417], [-0.823, 2.77, 19.402], [-3.727, -1.605, 19.309], [-4.532, 2.223, 19.389], [-5.72, -0.015, 19.742], [-4.881, -3.984, 19.75], [-1.838, -1.3, 21.358], [-2.684, 2.637, 21.37], [-4.409, 4.425, 21.293], [-3.684, 0.37, 21.421], [-1.569, 4.944, 21.255], [-0.742, 0.942, 21.544], [-5.278, -2.034, 21.547], [-5.97, 2.115, 21.812]]}}, {"contact_face": "(111)", "contact_strains_percent": [3.5, -3.9], "area_angstrom2": 73.8, "formula": "C72Ga26Pt47Si81", "electron_barrier_eV": 1.58, "hole_barrier_eV": 1.33, "interface_energy_J_per_m2": 0.88, "rough_electron_barrier_at_the_opposite_face_eV": 0.82, "k_mesh": [4, 4, 1], "largest_force_eV_per_angstrom": 0.115, "relaxation_settled": true, "thickest_mixed_layer_angstrom": 0.0, "contact_atoms": 73, "contact_atoms_over_3.6_angstrom_from_the_semiconductors": 51, "structure_from_the_learned_potential": {"lattice_angstrom": [[-1.538, 7.993, 0.0], [-9.23, 0.0, 0.0], [0.972, 0.806, 37.541]], "species": ["Pt", "Pt", "Pt", "Pt", "Ga", "Pt", "Pt", "Ga", "Pt", "Pt", "Ga", "Ga", "Ga", "Ga", "Pt", "Pt", "Pt", "Pt", "Pt", "Pt", "Pt", "Si", "Si", "Si", "Si", "Si", "Si", "Si", "Si", "Si", "C", "C", "C", "C", "C", "C", "C", "C", "C", "Si", "Si", "Si", "Si", "Si", "Si", "Si", "Si", "Si", "C", "C", "C", "C", "C", "C", "C", "C", "C", "Si", "Si", "Si", "Si", "Si", "Si", "Si", "Si", "Si", "C", "C", "C", "C", "C", "C", "C", "C", "C", "Si", "Si", "Si", "Si", "Si", "Si", "Si", "Si", "Si", "C", "C", "C", "C", "C", "C", "C", "C", "C", "Si", "Si", "Si", "Si", "Si", "Si", "Si", "Si", "Si", "C", "C", "C", "C", "C", "C", "C", "C", "C", "Si", "Si", "Si", "Si", "Si", "Si", "Si", "Si", "Si", "C", "C", "C", "C", "C", "C", "C", "C", "C", "Si", "Si", "Si", "Si", "Si", "Si", "Si", "Si", "Si", "C", "C", "C", "C", "C", "C", "C", "C", "C", "Si", "Si", "Si", "Si", "Si", "Si", "Si", "Si", "Si", "C", "C", "C", "C", "C", "C", "C", "C", "C", "Si", "Si", "Si", "Si", "Si", "Si", "Si", "Si", "Si", "Pt", "Ga", "Pt", "Ga", "Pt", "Pt", "Pt", "Pt", "Pt", "Pt", "Ga", "Ga", "Ga", "Ga", "Pt", "Pt", "Ga", "Ga", "Pt", "Pt", "Pt", "Pt", "Pt", "Pt", "Pt", "Pt", "Ga", "Ga", "Pt", "Pt", "Ga", "Ga", "Ga", "Ga", "Pt", "Pt", "Pt", "Pt", "Pt", "Pt", "Pt", "Pt", "Ga", "Ga", "Pt", "Pt", "Ga", "Ga", "Ga", "Ga", "Pt", "Pt"], "cartesian_positions_angstrom": [[-2.431, 7.109, -14.891], [-6.151, 3.01, -14.911], [-8.22, 1.157, -14.892], [-4.344, 5.077, -14.667], [-5.876, 0.755, -13.682], [-9.23, 6.555, -13.696], [-3.67, 2.26, -13.637], [-2.057, 4.898, -13.473], [-6.363, 6.447, -13.358], [-0.821, 2.646, -13.248], [-4.215, 7.818, -13.117], [-8.133, 4.386, -13.073], [-5.41, 3.866, -12.556], [-8.671, 0.567, -12.517], [-7.553, 2.665, -11.304], [-2.73, 3.627, -11.265], [-4.714, 0.784, -11.266], [-1.575, 6.277, -11.204], [-7.923, 6.34, -11.103], [-1.599, 0.984, -11.09], [-4.655, 5.952, -11.076], [-8.138, 4.393, -9.797], [-5.888, 2.182, -9.762], [-6.217, 7.011, -9.754], [-8.931, 1.462, -9.752], [-3.26, 1.898, -9.74], [-1.231, 4.445, -9.728], [-3.14, 7.112, -9.722], [-4.572, 4.124, -9.677], [-9.379, 7.368, -9.652], [-7.701, 4.433, -7.92], [-6.143, 1.791, -7.896], [-6.166, 7.095, -7.898], [-9.213, 1.773, -7.884], [-1.539, 4.453, -7.864], [-3.094, 1.776, -7.868], [-3.083, 7.105, -7.867], [-4.581, 4.434, -7.825], [-9.246, 7.094, -7.814], [-6.157, 5.307, -7.267], [-1.53, 2.662, -7.268], [-6.162, 0.013, -7.252], [-7.687, 2.667, -7.248], [-3.09, -0.002, -7.248], [-3.066, 5.326, -7.222], [-9.225, 5.323, -7.214], [-9.238, 0.007, -7.205], [-4.614, 2.663, -7.185], [-7.691, 8.0, -5.359], [-7.69, 2.665, -5.356], [-9.226, 5.326, -5.335], [-4.622, 7.99, -5.36], [-4.616, 2.662, -5.32], [-6.159, 5.326, -5.368], [-0.009, 0.0, -5.331], [-1.538, 2.662, -5.367], [-3.072, 5.333, -5.34], [-9.229, 7.106, -4.714], [-9.231, 1.779, -4.715], [-1.537, 4.438, -4.714], [-6.159, 7.103, -4.721], [-6.156, 1.776, -4.709], [-7.69, 4.438, -4.713], [-3.082, 7.105, -4.708], [-3.073, 1.773, -4.714], [-4.616, 4.445, -4.713], [-9.23, 7.105, -2.831], [-9.23, 1.776, -2.831], [-1.538, 4.441, -2.831], [-6.153, 7.105, -2.831], [-6.153, 1.776, -2.831], [-7.692, 4.441, -2.831], [-3.077, 7.105, -2.831], [-3.077, 1.776, -2.831], [-4.615, 4.441, -2.831], [-1.538, 6.217, -2.204], [-1.538, 0.888, -2.204], [-3.077, 3.553, -2.204], [-7.692, 6.217, -2.204], [-7.692, 0.888, -2.204], [-9.23, 3.553, -2.204], [-4.615, 6.217, -2.204], [-4.615, 0.888, -2.204], [-6.153, 3.553, -2.204], [-1.538, 6.217, -0.317], [-1.538, 0.888, -0.317], [-3.077, 3.553, -0.317], [-7.692, 6.217, -0.317], [-7.692, 0.888, -0.317], [-9.23, 3.553, -0.317], [-4.615, 6.217, -0.317], [-4.615, 0.888, -0.317], [-6.153, 3.553, -0.317], [-7.692, 7.993, 0.314], [-7.692, 2.664, 0.314], [-9.23, 5.329, 0.314], [-4.615, 7.993, 0.314], [-4.615, 2.664, 0.314], [-6.153, 5.329, 0.314], [0.0, 0.0, 0.314], [-1.538, 2.664, 0.314], [-3.077, 5.329, 0.314], [-7.692, 7.993, 2.206], [-7.692, 2.664, 2.206], [-9.23, 5.329, 2.206], [-4.615, 7.993, 2.206], [-4.615, 2.664, 2.206], [-6.153, 5.329, 2.206], [0.0, 0.0, 2.206], [-1.538, 2.664, 2.206], [-3.077, 5.329, 2.206], [-1.538, 6.217, 2.831], [-1.538, 0.888, 2.831], [-3.077, 3.553, 2.831], [-7.692, 6.217, 2.831], [-7.692, 0.888, 2.831], [-9.23, 3.553, 2.831], [-4.615, 6.217, 2.831], [-4.615, 0.888, 2.831], [-6.153, 3.553, 2.831], [-1.537, 6.216, 4.717], [-1.539, 0.89, 4.719], [-3.077, 3.555, 4.721], [-7.691, 6.216, 4.717], [-7.688, 0.888, 4.721], [-9.23, 3.553, 4.72], [-4.616, 6.215, 4.717], [-4.614, 0.892, 4.72], [-6.157, 3.556, 4.72], [-9.228, 7.102, 5.343], [-9.228, 1.776, 5.347], [-1.536, 4.441, 5.35], [-6.153, 7.107, 5.342], [-6.152, 1.784, 5.35], [-7.696, 4.443, 5.353], [-3.078, 7.104, 5.337], [-3.077, 1.781, 5.352], [-4.618, 4.438, 5.35], [-3.078, 7.099, 7.218], [-4.623, 4.433, 7.241], [-6.155, 7.109, 7.229], [-9.223, 1.771, 7.235], [-1.536, 4.441, 7.242], [-3.075, 1.783, 7.244], [-9.225, 7.1, 7.232], [-7.703, 4.446, 7.248], [-6.15, 1.794, 7.242], [-4.607, 7.995, 7.85], [-6.16, 5.33, 7.86], [-1.527, 2.66, 7.869], [-3.086, 5.323, 7.854], [-6.156, 0.019, 7.837], [-10.768, 7.978, 7.841], [-7.694, 2.673, 7.878], [-9.237, 5.333, 7.893], [-4.608, 2.664, 7.905], [-4.594, 7.99, 9.736], [-6.171, 5.342, 9.752], [-3.101, 5.31, 9.727], [-1.501, 2.645, 9.763], [-6.155, 0.052, 9.725], [-10.765, 7.946, 9.726], [-7.7, 2.687, 9.779], [-9.256, 5.34, 9.828], [-4.59, 2.663, 9.835], [-6.17, 7.132, 10.303], [-9.202, 1.707, 10.382], [-1.587, 4.421, 10.398], [-7.695, 4.477, 10.466], [-3.024, 1.76, 10.449], [-3.072, 7.06, 10.409], [-9.196, 7.139, 10.408], [-4.629, 4.464, 10.458], [-6.16, 1.819, 10.461], [-2.286, 4.248, 12.637], [-5.588, 7.398, 12.695], [-8.99, 0.818, 12.607], [-9.405, 3.166, 12.917], [-7.612, 4.779, 12.831], [-2.485, 1.441, 12.754], [-3.126, 6.823, 12.745], [-8.159, 7.445, 12.615], [-6.619, 2.282, 12.753], [-4.924, 4.566, 12.792], [-9.885, 5.905, 13.603], [-4.437, 2.239, 13.94], [-1.295, 1.799, 14.976], [-6.796, 6.194, 14.79], [-4.601, 7.704, 15.065], [-8.334, 3.3, 15.185], [-7.353, 0.973, 14.845], [-3.613, 5.354, 15.093], [-5.704, 3.886, 15.449], [-1.776, 7.529, 15.256], [-5.199, 1.144, 16.209], [-1.215, 4.948, 16.031], [-3.202, 3.047, 16.332], [-8.582, 7.006, 16.463], [-5.989, 6.443, 17.148], [-9.871, 2.42, 17.272], [-8.185, 4.694, 17.401], [-2.782, 0.749, 17.426], [-7.044, 2.448, 17.784], [-3.212, 6.362, 17.572], [-5.104, 4.229, 17.865], [-8.985, 0.169, 17.736], [-2.067, 4.088, 18.553], [-5.916, 0.077, 18.611], [-4.401, 2.152, 19.113], [-9.886, 6.136, 19.118], [-4.968, 7.492, 19.571], [-8.875, 3.544, 19.688], [-1.566, 1.566, 19.67], [-6.96, 5.562, 19.574], [-3.964, 4.908, 20.023], [-7.946, 0.851, 19.998], [-6.435, 3.041, 20.399], [-2.584, 7.043, 20.509], [-5.259, 0.606, 21.387], [-1.291, 4.713, 21.621], [-3.207, 2.91, 21.314], [-8.703, 6.832, 21.31], [-9.672, 2.364, 21.961], [-5.725, 6.291, 21.812], [-2.544, 0.639, 22.061], [-7.757, 4.685, 22.086]]}, "structure_relaxed_in_r2scan": {"lattice_angstrom": [[-1.538, 7.993, 0.0], [-9.23, 0.0, 0.0], [0.905, 0.798, 37.568]], "species": ["Pt", "Pt", "Pt", "Pt", "Ga", "Pt", "Pt", "Ga", "Pt", "Pt", "Ga", "Ga", "Ga", "Ga", "Pt", "Pt", "Pt", "Pt", "Pt", "Pt", "Pt", "Si", "Si", "Si", "Si", "Si", "Si", "Si", "Si", "Si", "C", "C", "C", "C", "C", "C", "C", "C", "C", "Si", "Si", "Si", "Si", "Si", "Si", "Si", "Si", "Si", "C", "C", "C", "C", "C", "C", "C", "C", "C", "Si", "Si", "Si", "Si", "Si", "Si", "Si", "Si", "Si", "C", "C", "C", "C", "C", "C", "C", "C", "C", "Si", "Si", "Si", "Si", "Si", "Si", "Si", "Si", "Si", "C", "C", "C", "C", "C", "C", "C", "C", "C", "Si", "Si", "Si", "Si", "Si", "Si", "Si", "Si", "Si", "C", "C", "C", "C", "C", "C", "C", "C", "C", "Si", "Si", "Si", "Si", "Si", "Si", "Si", "Si", "Si", "C", "C", "C", "C", "C", "C", "C", "C", "C", "Si", "Si", "Si", "Si", "Si", "Si", "Si", "Si", "Si", "C", "C", "C", "C", "C", "C", "C", "C", "C", "Si", "Si", "Si", "Si", "Si", "Si", "Si", "Si", "Si", "C", "C", "C", "C", "C", "C", "C", "C", "C", "Si", "Si", "Si", "Si", "Si", "Si", "Si", "Si", "Si", "Pt", "Ga", "Pt", "Ga", "Pt", "Pt", "Pt", "Pt", "Pt", "Pt", "Ga", "Ga", "Ga", "Ga", "Pt", "Pt", "Ga", "Ga", "Pt", "Pt", "Pt", "Pt", "Pt", "Pt", "Pt", "Pt", "Ga", "Ga", "Pt", "Pt", "Ga", "Ga", "Ga", "Ga", "Pt", "Pt", "Pt", "Pt", "Pt", "Pt", "Pt", "Pt", "Ga", "Ga", "Pt", "Pt", "Ga", "Ga", "Ga", "Ga", "Pt", "Pt"], "cartesian_positions_angstrom": [[-2.423, 7.092, -14.942], [-6.106, 2.942, -14.985], [-8.206, 1.152, -14.916], [-4.331, 5.058, -14.654], [-5.806, 0.704, -13.761], [-9.191, 6.595, -13.725], [-3.711, 2.296, -13.597], [-2.013, 4.891, -13.501], [-6.336, 6.411, -13.302], [-0.813, 2.647, -13.261], [-4.19, 7.817, -13.117], [-8.159, 4.417, -13.024], [-5.488, 3.85, -12.574], [-8.616, 0.581, -12.513], [-7.608, 2.71, -11.248], [-2.695, 3.616, -11.279], [-4.665, 0.763, -11.259], [-1.571, 6.268, -11.251], [-7.934, 6.36, -11.083], [-1.556, 1.012, -11.107], [-4.616, 5.949, -11.076], [-8.153, 4.434, -9.764], [-5.892, 2.154, -9.787], [-6.195, 6.992, -9.772], [-8.925, 1.462, -9.727], [-3.247, 1.898, -9.754], [-1.251, 4.49, -9.712], [-3.11, 7.118, -9.744], [-4.559, 4.112, -9.691], [-9.407, 7.352, -9.642], [-7.711, 4.439, -7.897], [-6.144, 1.791, -7.906], [-6.164, 7.095, -7.907], [-9.215, 1.774, -7.87], [-1.55, 4.464, -7.851], [-3.095, 1.783, -7.879], [-3.081, 7.112, -7.873], [-4.59, 4.428, -7.831], [-9.255, 7.089, -7.801], [-6.159, 5.31, -7.272], [-1.534, 2.669, -7.269], [-6.164, 0.011, -7.264], [-7.685, 2.669, -7.251], [-3.088, 0.001, -7.259], [-3.08, 5.332, -7.226], [-9.231, 5.323, -7.198], [-9.239, 0.007, -7.196], [-4.618, 2.664, -7.194], [-7.693, 7.999, -5.359], [-7.689, 2.664, -5.352], [-9.23, 5.324, -5.322], [-4.622, 7.993, -5.36], [-4.617, 2.661, -5.322], [-6.158, 5.328, -5.364], [-0.013, 0.004, -5.322], [-1.543, 2.663, -5.362], [-3.078, 5.336, -5.336], [-9.232, 7.107, -4.716], [-9.233, 1.783, -4.717], [-1.542, 4.439, -4.714], [-6.158, 7.104, -4.727], [-6.156, 1.775, -4.713], [-7.689, 4.438, -4.715], [-3.085, 7.106, -4.711], [-3.077, 1.774, -4.718], [-4.619, 4.444, -4.717], [-9.23, 7.105, -2.831], [-9.23, 1.776, -2.831], [-1.538, 4.441, -2.831], [-6.153, 7.105, -2.831], [-6.153, 1.776, -2.831], [-7.692, 4.441, -2.831], [-3.077, 7.105, -2.831], [-3.077, 1.776, -2.831], [-4.615, 4.441, -2.831], [-1.538, 6.217, -2.204], [-1.538, 0.888, -2.204], [-3.077, 3.553, -2.204], [-7.692, 6.217, -2.204], [-7.692, 0.888, -2.204], [-9.23, 3.553, -2.204], [-4.615, 6.217, -2.204], [-4.615, 0.888, -2.204], [-6.153, 3.553, -2.204], [-1.538, 6.217, -0.317], [-1.538, 0.888, -0.317], [-3.077, 3.553, -0.317], [-7.692, 6.217, -0.317], [-7.692, 0.888, -0.317], [-9.23, 3.553, -0.317], [-4.615, 6.217, -0.317], [-4.615, 0.888, -0.317], [-6.153, 3.553, -0.317], [-7.692, 7.993, 0.314], [-7.692, 2.664, 0.314], [-9.23, 5.329, 0.314], [-4.615, 7.993, 0.314], [-4.615, 2.664, 0.314], [-6.153, 5.329, 0.314], [0.0, 0.0, 0.314], [-1.538, 2.664, 0.314], [-3.077, 5.329, 0.314], [-7.692, 7.993, 2.206], [-7.692, 2.664, 2.206], [-9.23, 5.329, 2.206], [-4.615, 7.993, 2.206], [-4.615, 2.664, 2.206], [-6.153, 5.329, 2.206], [0.0, 0.0, 2.206], [-1.538, 2.664, 2.206], [-3.077, 5.329, 2.206], [-1.538, 6.217, 2.831], [-1.538, 0.888, 2.831], [-3.077, 3.553, 2.831], [-7.692, 6.217, 2.831], [-7.692, 0.888, 2.831], [-9.23, 3.553, 2.831], [-4.615, 6.217, 2.831], [-4.615, 0.888, 2.831], [-6.153, 3.553, 2.831], [-1.534, 6.214, 4.712], [-1.537, 0.888, 4.714], [-3.075, 3.554, 4.716], [-7.688, 6.215, 4.712], [-7.685, 0.886, 4.717], [-9.228, 3.551, 4.716], [-4.615, 6.212, 4.714], [-4.614, 0.89, 4.716], [-6.157, 3.554, 4.716], [-9.224, 7.099, 5.342], [-9.225, 1.773, 5.346], [-1.534, 4.439, 5.348], [-6.151, 7.105, 5.342], [-6.149, 1.782, 5.352], [-7.695, 4.442, 5.353], [-3.074, 7.102, 5.336], [-3.076, 1.779, 5.349], [-4.618, 4.434, 5.349], [-3.069, 7.095, 7.208], [-4.621, 4.429, 7.235], [-6.147, 7.107, 7.222], [-9.219, 1.766, 7.228], [-1.536, 4.434, 7.233], [-3.069, 1.781, 7.234], [-9.217, 7.096, 7.224], [-7.7, 4.441, 7.244], [-6.146, 1.787, 7.238], [-4.596, 7.995, 7.847], [-6.156, 5.328, 7.865], [-1.522, 2.654, 7.869], [-3.084, 5.321, 7.849], [-6.148, 0.013, 7.845], [-10.759, 7.973, 7.845], [-7.69, 2.666, 7.884], [-9.238, 5.328, 7.888], [-4.603, 2.658, 7.907], [-4.574, 7.994, 9.72], [-6.166, 5.339, 9.751], [-3.098, 5.311, 9.721], [-1.499, 2.643, 9.761], [-6.136, 0.045, 9.734], [-10.749, 7.94, 9.729], [-7.696, 2.677, 9.78], [-9.251, 5.334, 9.814], [-4.588, 2.659, 9.83], [-6.134, 7.132, 10.296], [-9.204, 1.702, 10.39], [-1.583, 4.42, 10.374], [-7.695, 4.469, 10.46], [-3.024, 1.759, 10.458], [-3.063, 7.065, 10.414], [-9.182, 7.128, 10.393], [-4.629, 4.455, 10.443], [-6.155, 1.811, 10.468], [-2.296, 4.246, 12.592], [-5.608, 7.374, 12.654], [-9.044, 0.841, 12.642], [-9.408, 3.196, 12.909], [-7.641, 4.824, 12.825], [-2.526, 1.443, 12.764], [-3.151, 6.816, 12.764], [-8.223, 7.478, 12.594], [-6.667, 2.321, 12.742], [-4.947, 4.553, 12.771], [-9.934, 5.95, 13.549], [-4.492, 2.222, 13.893], [-1.27, 1.806, 14.978], [-6.748, 6.192, 14.789], [-4.614, 7.773, 15.072], [-8.309, 3.308, 15.195], [-7.365, 0.963, 14.816], [-3.59, 5.392, 15.064], [-5.645, 3.898, 15.47], [-1.792, 7.507, 15.308], [-5.222, 1.169, 16.214], [-1.204, 4.953, 16.076], [-3.17, 3.034, 16.363], [-8.566, 7.022, 16.456], [-5.978, 6.461, 17.16], [-9.838, 2.428, 17.279], [-8.153, 4.694, 17.402], [-2.789, 0.728, 17.438], [-7.035, 2.447, 17.856], [-3.195, 6.344, 17.652], [-5.107, 4.237, 17.87], [-8.984, 0.169, 17.742], [-2.068, 4.082, 18.575], [-5.908, 0.095, 18.623], [-4.359, 2.179, 19.104], [-9.794, 6.133, 19.057], [-4.956, 7.503, 19.61], [-8.889, 3.547, 19.725], [-1.578, 1.581, 19.691], [-6.962, 5.586, 19.62], [-4.0, 4.89, 20.033], [-8.015, 0.817, 20.01], [-6.451, 3.028, 20.387], [-2.575, 7.022, 20.473], [-5.318, 0.622, 21.321], [-1.332, 4.795, 21.574], [-3.189, 2.917, 21.331], [-8.727, 6.825, 21.326], [-9.71, 2.387, 21.984], [-5.748, 6.3, 21.867], [-2.607, 0.623, 22.111], [-7.778, 4.676, 22.131]]}}], "notes_on_the_results": {"notes": ["the search could add or remove atoms at the chemical potentials given, as if from a reservoir, and the interface energy includes what that gained; had the two crystals been their only source, with pure elements left over, the same cells would give 1.46 J/m², or less if those elements reacted in turn"]}, "run_times": ["structure search with the learned potential PET-MAD, 3 runs (188 to 233 atoms): 648 to 1,097 s each on 16 vCPUs (AMD EPYC, Intel Xeon).", "r²SCAN relaxation in our DFT code, 3 runs (188 to 233 atoms): 343 to 1,264 s each on 16 vCPUs (AMD EPYC, Intel Xeon).", "r²SCAN single point in our DFT code (233 atoms): 2,293 s on 16 vCPUs (AMD EPYC).", "r²SCAN single point in our DFT code, 2 runs (188 to 226 atoms): 198 to 611 s each on 16 vCPUs (AMD EPYC, Intel Xeon)."]}